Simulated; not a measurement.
{"formula": "Ba2NdAlO5", "space_group": "P2_1", "property": "band gap under pressure", "method": {"name": "r²SCAN, from cells of slightly less and more volume with the shape and atoms relaxed, at 0 K", "program": "our DFT code", "known_error": "In our tests of r²SCAN on nine mostly stiff crystals without moments, the gap's dE/d ln V was on average 1.0 eV from the measured one and its dE/dP 7 meV per GPa, though a soft crystal's error per GPa can be many times that; none of those tests used our PAW files with 4f in the core."}, "notes": ["The remaining notes are on the crystal's structure and ground state.", "Nd is calculated as trivalent, with its 4f electrons held in the core, so their moment and levels are left out. Its PAW file is pslibrary's, regenerated with an added f projector that was set by agreement with VASP.", "The gap in r²SCAN is usually too narrow, but the 4f levels that are left out, above all Pr's and Tb's, can really lie inside a wide gap, and make the real one narrower still."], "caution": "Some of these results are doubtful; see the notes after them.", "structure": {"cell": {"a": 7.371, "b": 6.145, "c": 7.567, "beta": 118.19}, "sites": [["Ba", "2a", 0.1379, 0, 0.3967], ["Ba", "2a", 0.2984, 0.5027, 0.1448], ["Nd", "2a", 0.4048, 0.4981, 0.6703], ["Al", "2a", 0.17, 0.9837, 0.8349], ["O", "2a", 0.0904, 0.5221, 0.3501], ["O", "2a", 0.2193, 0.016, 0.0862], ["O", "2a", 0.2305, 0.7143, 0.7981], ["O", "2a", 0.3156, 0.1716, 0.7759], ["O", "2a", 0.4988, 0.7655, 0.5144]], "relaxed_in": "r²SCAN", "starting_structure": "a calculated one from the Materials Project"}, "values": {"gap_slope_with_pressure_meV_per_GPa": null, "gap_slope_with_log_volume_eV": null, "least_direct_gap_slope_with_log_volume_eV": null, "hydrostatic_bulk_modulus_GPa": 65.5}, "ground_state": {"method": "r²SCAN", "program": "our DFT code", "energy_above_hull_meV_per_atom": 14, "band_gap_eV": 4.46, "magnetic_order_without_4f_moments": "none"}, "notes_on_the_results": {"notes": ["With 2% less and more volume (steps of 0.02 in ln V), and the shape and atoms relaxed, the pressure changes by +1.37 and −1.25 GPa, which is a bulk modulus of 65.5 GPa. Each 1% of volume changes a by 0.39%, b by 0.23% and c by 0.31%, and the angles too.", "The r²SCAN gap changes by +64 meV when squeezed and by −91 meV when stretched. Those make no single slope. The squeezed side alone gives a dE/d ln V of −3.22 eV and the stretched side −4.56, and neither counts as a result.", "The least direct gap changes by +66 meV when squeezed and by −93 meV when stretched. Those make no single slope. The squeezed side alone gives a dE/d ln V of −3.29 eV and the stretched side −4.65, and neither counts as a result."]}, "run_times": {"this_property": ["Our DFT code, r²SCAN relaxation in a fixed cell, 9 runs (18 atoms, 120 k-points): from 27 s (2 steps) to 54 s (5 steps) on 16 vCPUs (AMD EPYC), summing to 6.0 min.", "Our DFT code, r²SCAN single point with band energies, 3 runs (18 atoms, 36 k-points, bands at 27 k-points): 25 to 26 s each on 4 vCPUs (AMD EPYC), summing to 76 s.", "Together these used 1.7 vCPU-hours."]}}